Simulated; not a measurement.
{"material": "amorphous Sc₀.₈Ta₀.₂O₁.₇ on GaN", "family": "amorphous insulators on GaN and silicon carbide", "design": {"channel": "GaN", "host": "Sc", "guest": "Ta", "share": 0.2, "nitrogen": 0}, "what": "one cell of amorphous Sc₀.₈Ta₀.₂O₁.₇", "formula": "Sc32Ta8O68", "method": "Quenched from the melt with the learned potential PET-MAD, which also gave the vibrations, and relaxed with its cell in r²SCAN (our DFT code). The gap with vibrations is from one snapshot, so its difference from the gap at rest is noisy. A gap is at Γ. It passes over one filled level for every 20 anions, and up to as many empty ones that are spread over fewer than ten atoms. The number of empty levels that are passed over is 0 in r²SCAN, 1 in HSE06, and in dielectric-dependent PBE0 1 at rest and 3 in the snapshot. So those four gaps may not all end on the same level. With no empty level passed over in each, and the same filled ones, the gaps would be 4.25, 5.36, 6.02 and 5.57 eV. Our DFT code is version 0.2.0, and VASP is version 6.6.1, in our patched build r10. PET-MAD gives forces in two ways, as the gradient of its energy and by a quicker direct prediction, which needn't agree with it. This cell was quenched with the gradient, and the glasses in the method's own check against measurements with the direct forces. The optical permittivity is from r²SCAN in VASP.", "check_against_measurements": {"summary": "Barriers for holes were compared with 18 photoemission values from three groups, mostly of simple oxides on GaN. A change of insulator within one group's values was 0.63 eV off, against 1.03 eV for predicting no change, but among the metal oxides alone it was hardly better than predicting no change. Barriers for electrons failed the same check (1.6 eV off, no better than no change), and oxynitrides, the interface's own dipole and the other properties are unchecked.", "properties": {"barrier for holes": {"bar": "missed, with an error in a change of 0.63 eV, where 0.5 was allowed and predicting no change gives 1.03", "least_change_taken_as_resolved": "0.65 eV"}}, "failed": {"barrier for electrons": "an error in a change of 1.63 eV, against a bar of 0.50 and 1.60 for predicting no change"}}, "known_limit": "Against 12 measured cases on GaN and SiC, ten of this method's conduction edges were within about 0.8 eV, as often high as low. MgO's was about 3 eV too low, and that of an oxide of Al and Ti 1.5 eV too high. So a change in the barrier for electrons between insulators was no better than predicting none.", "caveats": ["By our own rule, a cell is partly crystallised if its cations' strongest Bragg peak is over half a perfect crystal's. Glassy ones have 0.15 to 0.4 of it, and some lie between.", "The hybrid's gaps of these glasses can miss those of real films by about 2 eV either way. Silica's is 9.9 eV against a measured 8.9 (Afanas'ev and Stesmans, 2000), and MgO's barriers on GaN are 2.3 eV for holes and 0.1 for electrons, against a measured 1.2 and 2.8 (Supardan and colleagues, 2019)."], "quench_ps": 14.4, "partly_crystallised": false, "density_g_cm3": 4.8, "optical_permittivity_zz": 4.206, "gap_ev": {"r2scan": 4.248, "hse06": 5.441, "dielectric_dependent_pbe0": 6.094, "dielectric_dependent_pbe0_with_vibrations": 6.024}, "cations": {"Sc": {"anions_around": 5.969, "median_bond_angstrom": 2.114}, "Ta": {"anions_around": 5.875, "median_bond_angstrom": 1.99}}, "largest_force_left_ev_angstrom": 0.039, "structure_from_learned_potential": {"lattice_angstrom": [[11.106, 0.0, 0.0], [0.0, 11.106, 0.0], [0.0, 0.0, 11.106]], "sites_fractional": [["O", 0.8892, 0.5187, 0.587], ["O", 0.8489, 0.2511, 0.138], ["Sc", 0.7619, 0.6276, 0.6668], ["O", 0.6126, 0.3862, 0.8856], ["O", 0.1865, 0.3702, 0.4265], ["O", 0.2519, 0.6367, 0.2684], ["O", 0.2563, 0.9628, 0.1349], ["O", 0.4293, 0.782, 0.8645], ["O", 0.5097, 0.2142, 0.0481], ["Sc", 0.6703, 0.2795, 0.7542], ["O", 0.5373, 0.299, 0.3959], ["Sc", 0.8685, 0.3268, 0.5784], ["O", 0.637, 0.7099, 0.778], ["Ta", 0.6566, 0.5775, 0.132], ["O", 0.8533, 0.2849, 0.757], ["Ta", 0.8873, 0.0093, 0.5662], ["O", 0.5037, 0.925, 0.0389], ["Ta", 0.9947, 0.1664, 0.1106], ["Sc", 0.3004, 0.4686, 0.5552], ["O", 0.2025, 0.0716, 0.4768], ["O", 0.8415, 0.831, 0.2708], ["O", 0.7934, 0.4687, 0.0487], ["Ta", 0.3478, 0.5601, 0.1294], ["Sc", 0.0809, 0.6178, 0.1893], ["Sc", 0.2955, 0.7217, 0.7479], ["Sc", 0.5328, 0.5343, 0.8185], ["O", 0.7116, 0.1616, 0.9117], ["O", 0.9574, 0.1609, 0.5434], ["Ta", 0.8014, 0.7171, 0.3847], ["O", 0.0911, 0.8005, 0.2005], ["Sc", 0.6326, 0.8946, 0.5537], ["Sc", 0.4886, 0.2608, 0.231], ["Ta", 0.2677, 0.8207, 0.2261], ["Sc", 0.1607, 0.9732, 0.7084], ["Sc", 0.0262, 0.4803, 0.4374], ["O", 0.3555, 0.5417, 0.7306], ["O", 0.3998, 0.5217, 0.9713], ["O", 0.1843, 0.8662, 0.8525], ["O", 0.9747, 0.6565, 0.3892], ["Sc", 0.1497, 0.228, 0.5434], ["O", 0.2141, 0.8626, 0.3885], ["O", 0.1875, 0.5274, 0.0654], ["Sc", 0.6009, 0.4346, 0.4972], ["Sc", 0.0228, 0.2599, 0.8056], ["O", 0.586, 0.0898, 0.2616], ["O", 0.4422, 0.5275, 0.4763], ["O", 0.1567, 0.1594, 0.7278], ["Sc", 0.833, 0.02, 0.8497], ["Sc", 0.9314, 0.5257, 0.9548], ["O", 0.6417, 0.8117, 0.3713], ["Sc", 0.6229, 0.1438, 0.4371], ["O", 0.028, 0.4523, 0.2452], ["O", 0.0135, 0.7398, 0.6657], ["Sc", 0.5503, 0.0771, 0.9293], ["O", 0.3286, 0.7412, 0.0799], ["O", 0.1402, 0.2548, 0.0732], ["O", 0.6687, 0.7719, 0.0999], ["O", 0.5078, 0.6121, 0.2122], ["Sc", 0.0964, 0.01, 0.3419], ["Sc", 0.0143, 0.7726, 0.8422], ["O", 0.9687, 0.1405, 0.9402], ["O", 0.7917, 0.7771, 0.5503], ["O", 0.5154, 0.1767, 0.767], ["O", 0.1551, 0.6316, 0.8236], ["O", 0.0549, 0.4244, 0.8657], ["O", 0.3228, 0.2919, 0.6176], ["Sc", 0.8491, 0.4078, 0.2349], ["Sc", 0.3239, 0.8978, 0.9741], ["O", 0.9867, 0.0078, 0.1616], ["O", 0.3521, 0.0723, 0.9115], ["O", 0.1521, 0.5799, 0.5486], ["O", 0.3583, 0.4089, 0.2032], ["O", 0.9763, 0.9816, 0.7232], ["Sc", 0.2395, 0.4787, 0.8894], ["O", 0.474, 0.7941, 0.5503], ["Sc", 0.5795, 0.9136, 0.2216], ["Sc", 0.3531, 0.938, 0.5098], ["O", 0.6369, 0.4808, 0.6743], ["Sc", 0.1946, 0.3126, 0.252], ["O", 0.9964, 0.9177, 0.4688], ["Sc", 0.9294, 0.8397, 0.1157], ["O", 0.0535, 0.3651, 0.6279], ["O", 0.8882, 0.6151, 0.8116], ["O", 0.3373, 0.0274, 0.678], ["O", 0.2341, 0.8287, 0.615], ["Sc", 0.3155, 0.1966, 0.0368], ["O", 0.9041, 0.8807, 0.9401], ["O", 0.7874, 0.5947, 0.2441], ["Sc", 0.0323, 0.5474, 0.6982], ["O", 0.064, 0.184, 0.2832], ["O", 0.6102, 0.6097, 0.9704], ["O", 0.7584, 0.0185, 0.4541], ["O", 0.2975, 0.3, 0.8764], ["Ta", 0.5928, 0.7905, 0.9331], ["O", 0.7522, 0.9979, 0.6793], ["O", 0.8702, 0.3765, 0.4033], ["Sc", 0.0953, 0.7568, 0.5086], ["O", 0.9786, 0.6704, 0.0438], ["O", 0.6284, 0.4054, 0.1787], ["Sc", 0.5044, 0.6894, 0.4072], ["O", 0.3234, 0.1892, 0.2191], ["O", 0.6929, 0.2721, 0.5679], ["O", 0.6722, 0.5969, 0.4479], ["Ta", 0.3459, 0.1844, 0.7488], ["O", 0.4274, 0.842, 0.2989], ["O", 0.5157, 0.0251, 0.5083], ["Sc", 0.6825, 0.3051, 0.0259], ["O", 0.6683, 0.9311, 0.8834]]}, "structure_after_r2scan": {"lattice_angstrom": [[11.092, 0.105, -0.374], [0.105, 10.981, 0.101], [-0.374, 0.101, 11.302]], "sites_fractional": [["O", 0.8953, 0.5182, 0.5885], ["O", 0.847, 0.2597, 0.1333], ["Sc", 0.7686, 0.6298, 0.6513], ["O", 0.6231, 0.389, 0.8737], ["O", 0.1809, 0.3672, 0.4309], ["O", 0.2525, 0.6579, 0.2775], ["O", 0.2575, 0.9775, 0.1067], ["O", 0.4342, 0.7809, 0.8542], ["O", 0.5169, 0.2138, 0.0485], ["Sc", 0.6728, 0.2705, 0.7543], ["O", 0.5554, 0.3136, 0.3825], ["Sc", 0.8704, 0.3171, 0.5842], ["O", 0.6547, 0.703, 0.7834], ["Ta", 0.6538, 0.5824, 0.1201], ["O", 0.8609, 0.238, 0.7511], ["Ta", 0.8841, 0.0004, 0.568], ["O", 0.5193, 0.9113, 0.0433], ["Ta", 0.989, 0.1675, 0.114], ["Sc", 0.3133, 0.4677, 0.5554], ["O", 0.1941, 0.0668, 0.4934], ["O", 0.8392, 0.8346, 0.2669], ["O", 0.7825, 0.482, 0.0467], ["Ta", 0.3487, 0.564, 0.1509], ["Sc", 0.0736, 0.6212, 0.2046], ["Sc", 0.2897, 0.706, 0.7464], ["Sc", 0.5478, 0.5408, 0.7982], ["O", 0.7153, 0.1632, 0.9164], ["O", 0.9577, 0.1501, 0.5358], ["Ta", 0.8026, 0.7231, 0.3797], ["O", 0.0848, 0.8092, 0.1806], ["Sc", 0.6351, 0.9004, 0.5439], ["Sc", 0.4909, 0.2776, 0.2209], ["Ta", 0.2537, 0.8367, 0.2133], ["Sc", 0.1626, 0.9636, 0.6771], ["Sc", 0.0222, 0.4766, 0.4462], ["O", 0.3846, 0.552, 0.7097], ["O", 0.3764, 0.4901, 0.0089], ["O", 0.1929, 0.8579, 0.8348], ["O", 0.9791, 0.659, 0.3894], ["Sc", 0.1506, 0.2308, 0.5514], ["O", 0.2032, 0.8822, 0.3705], ["O", 0.1774, 0.5107, 0.1068], ["Sc", 0.6112, 0.4417, 0.4936], ["Sc", 0.0349, 0.2485, 0.8149], ["O", 0.5767, 0.1013, 0.2651], ["O", 0.4503, 0.5308, 0.4731], ["O", 0.154, 0.1427, 0.7246], ["Sc", 0.8319, 0.0321, 0.8438], ["Sc", 0.9115, 0.5394, 0.9479], ["O", 0.6406, 0.8164, 0.3609], ["Sc", 0.622, 0.1529, 0.4373], ["O", 0.0158, 0.4553, 0.2605], ["O", 0.0521, 0.7368, 0.6645], ["Sc", 0.5533, 0.0776, 0.9365], ["O", 0.3155, 0.7417, 0.0813], ["O", 0.1326, 0.262, 0.0749], ["O", 0.7159, 0.7489, 0.0619], ["O", 0.5142, 0.6267, 0.2107], ["Sc", 0.0753, 0.0187, 0.3583], ["Sc", 0.0135, 0.7968, 0.8247], ["O", 0.9768, 0.1334, 0.9466], ["O", 0.8045, 0.79, 0.5454], ["O", 0.5115, 0.1827, 0.7761], ["O", 0.177, 0.5972, 0.8334], ["O", 0.0269, 0.4218, 0.8755], ["O", 0.3173, 0.2923, 0.6313], ["Sc", 0.8406, 0.4091, 0.2423], ["Sc", 0.3323, 0.8848, 0.9614], ["O", 0.9641, 0.0112, 0.1698], ["O", 0.3633, 0.0626, 0.9105], ["O", 0.1574, 0.5689, 0.5551], ["O", 0.3619, 0.4274, 0.2506], ["O", 0.978, 0.9648, 0.7254], ["Sc", 0.2103, 0.4488, 0.9398], ["O", 0.4877, 0.7994, 0.5391], ["Sc", 0.5612, 0.9309, 0.2287], ["Sc", 0.3559, 0.9417, 0.5028], ["O", 0.6563, 0.4834, 0.6701], ["Sc", 0.1931, 0.332, 0.2481], ["O", 0.0047, 0.9113, 0.4876], ["Sc", 0.9097, 0.8363, 0.1045], ["O", 0.051, 0.3555, 0.6409], ["O", 0.9019, 0.6368, 0.7987], ["O", 0.3416, 0.0235, 0.6774], ["O", 0.2549, 0.8199, 0.5986], ["Sc", 0.2918, 0.1623, 0.0466], ["O", 0.906, 0.8866, 0.934], ["O", 0.7758, 0.5942, 0.2563], ["Sc", 0.0429, 0.5444, 0.7074], ["O", 0.0731, 0.1864, 0.277], ["O", 0.5664, 0.6098, 0.9718], ["O", 0.7566, 0.0206, 0.4488], ["O", 0.262, 0.2775, 0.8828], ["Ta", 0.6037, 0.789, 0.92], ["O", 0.7507, 0.9984, 0.6734], ["O", 0.8632, 0.3713, 0.4103], ["Sc", 0.1104, 0.7488, 0.5025], ["O", 0.967, 0.6612, 0.0579], ["O", 0.6273, 0.4092, 0.1697], ["Sc", 0.504, 0.6935, 0.4014], ["O", 0.3251, 0.2066, 0.2105], ["O", 0.6908, 0.2717, 0.5725], ["O", 0.6791, 0.6097, 0.4607], ["Ta", 0.3403, 0.173, 0.7593], ["O", 0.4146, 0.8596, 0.2989], ["O", 0.5133, 0.0344, 0.5021], ["Sc", 0.6774, 0.3075, 0.0237], ["O", 0.6646, 0.9381, 0.8739]]}, "run_times": ["r²SCAN and HSE06 on the channel's crystal in our DFT code (4 atoms): 11 s on 16 vCPUs (Intel Xeon).", "melt and quench of the insulator on the channel with PET-MAD, 10 runs (285 atoms): 604 to 3,430 s each on 16 vCPUs (AMD EPYC, Intel Xeon).", "r²SCAN relaxation of the stack in our DFT code, 10 runs (375 atoms): 436 to 1,107 s each on 16 vCPUs (AMD EPYC, Intel Xeon).", "melt, quench and vibrations of the glass with PET-MAD, on its energy's gradient, 6 runs (108 atoms): 2,922 to 3,204 s each on 4 vCPUs (Intel Xeon).", "r²SCAN relaxation of the glass in our DFT code, 6 runs (108 atoms): 87 to 781 s each on 16 vCPUs (AMD EPYC, Intel Xeon).", "levels of the glass in our DFT code, once with HSE06 and twice with dielectric-dependent PBE0, 6 runs (108 atoms): 212 to 793 s each on 16 vCPUs (AMD EPYC, Intel Xeon)."]}